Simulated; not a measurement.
{"formula": "BaAg2BiSb", "space_group": "P4/nmm", "property": "orbital make-up of the electronic states", "method": {"name": "r²SCAN+rVV10, with Löwdin's projections of the states", "program": "our DFT code", "known_error": "In our tests on 61 crystals, our DFT code and VASP agreed within 0.05 eV on a centre and 1 point on a share nine times in ten, but another choice of orbitals often changes a share by 10 to 60% of itself, and typically moves a centre by 0.1 eV, or by 0.3 for an early metal's d and 0.7 for a metal's p."}, "notes": ["Our DFT code projects the states on free atoms' orbitals, made orthogonal by Löwdin's method, and our own script averages over energy, so counts and shares are approximate.", "A shell's centre is the mean energy of the middle 80% of its filled states, over all its element's atoms, and its marks are the means around their 10% and 90% points. Its count includes its share of the bonds, so a formally empty shell has one too.", "Energies are from the Fermi level, and states are counted down to −12 eV, or −17 for Ba 5p, Bi 6s, Bi 6p, Sb 5s and Sb 5p. A shell may have gaps between its marks, so its centre is a mean and needn't be a level. Weight in a distant band can pull a mark far out, and the centre too.", "Densities of states are of both spins, and are converged to about 5%, except beside narrow peaks and in dips. Those at the Fermi level are averaged over about 0.1 eV, so beside a steep edge they take in its tail.", "The rest of the states lies in shells that aren't named, such as most elements' outer s, or in no orbital, as between the atoms. Most metals' empty p shells aren't projected on, so their neighbours' counts and shares take in part of that weight.", "The empty d shell of Ba is projected on for the shares, and not for the counts.", "The d shell of Ba is wide enough to take in part of the neighbours' states, so its weight at the Fermi level can be too high.", "These states are calculated without spin–orbit coupling, which would split Ba 5p, Bi 6p and Sb 5p."], "values": {"filled_shells": {"Ba 5p": {"electrons_per_atom": 6.0, "centre_eV": -13.85, "lower_mark_eV": -13.9, "upper_mark_eV": -13.6}, "Ag 4d": {"electrons_per_atom": 9.8, "centre_eV": -4.88, "lower_mark_eV": -5.5, "upper_mark_eV": -3.8}, "Bi 6s": {"electrons_per_atom": 1.9, "centre_eV": -10.95, "lower_mark_eV": -12.3, "upper_mark_eV": -5.6}, "Bi 6p": {"electrons_per_atom": 3.7, "centre_eV": -2.74, "lower_mark_eV": -6.1, "upper_mark_eV": -0.6}, "Sb 5s": {"electrons_per_atom": 1.7, "centre_eV": -9.4, "lower_mark_eV": -9.9, "upper_mark_eV": -5.2}, "Sb 5p": {"electrons_per_atom": 4.4, "centre_eV": -2.42, "lower_mark_eV": -5.3, "upper_mark_eV": -0.6}}, "states_at_the_fermi_level_per_eV_per_atom": 0.29, "mean_states_per_eV_per_atom_in_ranges_from_the_fermi_level": {"−1.5 to 0 eV": 0.49, "−0.3 to 0 eV": 0.36, "0 to 0.3 eV": 0.23, "0 to 1.5 eV": 0.16}, "shares_at_the_fermi_level_percent": {"Bi 6p": 36, "Sb 5p": 31, "Ba 5d": 14, "Ag 4d": 10, "Bi 6s": 3, "Sb 5s": 1, "the rest": 6}, "states_at_the_fermi_level_per_eV_per_atom_of_its_element": {"Ba 5d": 0.2, "Ag 4d": 0.072, "Bi 6s": 0.039, "Bi 6p": 0.51, "Sb 5s": 0.009, "Sb 5p": 0.44}}, "structure": {"origin_choice": 2, "cell": {"a": 4.828, "c": 11.909}, "sites": [["Ba", "2c", 0.25, 0.25, 0.233], ["Ag", "2a", 0.75, 0.25, 0], ["Ag", "2c", 0.25, 0.25, 0.6449], ["Bi", "2b", 0.75, 0.25, 0.5], ["Sb", "2c", 0.25, 0.25, 0.8715]], "relaxed_in": "r²SCAN+rVV10", "starting_structure": "a calculated one from the Open Quantum Materials Database"}, "ground_state": {"method": "r²SCAN+rVV10", "program": "our DFT code", "energy_above_hull_meV_per_atom": 0, "magnetic_order": "none"}, "notes_on_the_results": {"notes": ["Within 1.5 eV of the Fermi level the density of states, per eV and atom and averaged over about 0.1 eV, is highest (0.71) at the lower end of that range. Within 1.5 eV of the Fermi level it is lowest (0.10) at +0.70 eV.", "The remaining notes are on the crystal's structure and ground state.", "The crystal's relaxation began in space group P2_1/m with 10 atoms in the primitive cell, and ended within 0.03 Å of the higher symmetry of space group P4/nmm."]}, "run_times": {"this_property": ["Our DFT code, r²SCAN+rVV10 single point with density of states, 2 runs (10 atoms, 192 k-points, 1,176-point k-mesh for the density of states): 44 to 46 s each on 16 vCPUs (AMD EPYC).", "Of these, the runs added for the analysis of the shells (methods run: r²SCAN+rVV10) used 12 vCPU-minutes.", "Of these, the runs added for the analysis of the Fermi level (methods run: r²SCAN+rVV10) used 12 vCPU-minutes.", "A calculation may also rest on runs that weren't added for it."]}}